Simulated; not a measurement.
{"formula": "LuPtSb", "space_group": "F-43m", "property": "effective masses", "method": {"name": "r²SCAN without spin–orbit coupling or phonons, as the bare bands' conductivity masses, averaged over each edge's carriers at 300 K", "program": "The DFT code and BoltzTraP2 26.3.1"}, "notes": ["The distance to the next band is the least at one k-point, among the states within 0.1 eV of the edge.", "A density-of-states mass gives the effective density of states at 300 K, and can lie under the conductivity mass where a band isn't parabolic.", "Spin–orbit coupling on its heavy atoms can change the masses markedly.", "Spin–orbit coupling splits a degenerate valence top, and in our tests on nine cubic crystals made the holes' density-of-states mass 1.8 times lighter.", "The remaining notes are on the crystal's structure and ground state.", "With spin–orbit coupling a gap in r²SCAN is usually too narrow, so it needn't be nearer the real one than the gap without."], "caution": "Some of these results are doubtful; see the notes after them.", "structure": {"cell": {"a": 6.494}, "sites": [["Lu", "4a", 0, 0, 0], ["Pt", "4c", 0.25, 0.25, 0.25], ["Sb", "4b", 0.5, 0.5, 0.5]], "relaxed_in": "r²SCAN", "starting_structure": "a calculated one from the Materials Project"}, "values": {"electron_mass_mₑ": 0.036, "electron_density_of_states_mass_mₑ": 0.027, "effective_density_of_conduction_states_at_300_K_per_cm3": 1.1e+17, "conduction_bottom_at": "Γ", "distance_to_the_next_conduction_band_eV": 1.45, "hole_mass_mₑ": 0.21, "hole_density_of_states_mass_mₑ": 0.73, "effective_density_of_valence_states_at_300_K_per_cm3": 1.6e+19, "valence_top_at": "Γ", "distance_to_the_next_valence_band_eV": 0.0}, "ground_state": {"method": "r²SCAN", "program": "dft", "energy_above_hull_meV_per_atom": 0, "magnetic_order": "none"}, "notes_on_the_results": {"notes": ["Three bands meet at the valence top.", "Spin–orbit coupling may invert these bands, which would make these masses false.", "The remaining notes are on the crystal's structure and ground state.", "Without spin–orbit coupling, a narrow gap in r²SCAN of a compound of Sb, Te, Hg or Tl can be too wide as well as too narrow."], "on_the_method": {"known_error": "Spin–orbit coupling takes much of this crystal's gap, so these masses can be far off, which our tests don't cover."}}, "run_times": {"this_property": ["r²SCAN single point with band energies, 6 runs (3 atoms, 7×7×7 k-mesh): from 6 s (bands at 35 k-points) to 10 s (bands at 320 k-points) on 4 vCPUs (AMD EPYC), summing to 49 s.", "BoltzTraP2, band interpolation and Boltzmann transport (3 atoms, 4 bands, 294 irreducible k-points): 21 s on 4 vCPUs (AMD EPYC).", "Together these used 4.7 vCPU-minutes."]}}